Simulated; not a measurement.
{"formula": "MnRhAu2", "space_group": "I-4m2", "property": "orbital make-up of the electronic states", "method": {"name": "r²SCAN, with Löwdin's projections of the states", "program": "our DFT code", "known_error": "In our tests on 61 crystals, our DFT code and VASP agreed within 0.05 eV on a centre and 1 point on a share nine times in ten, but another choice of orbitals often changes a share by 10 to 60% of itself, and typically moves a centre by 0.1 eV, or by 0.3 for an early metal's d and 0.7 for a metal's p."}, "notes": ["Our DFT code projects the states on free atoms' orbitals, made orthogonal by Löwdin's method, and our own script averages over energy, so counts and shares are approximate.", "A shell's centre is the mean energy of the middle 80% of its filled states, over all its element's atoms, and its marks are the means around their 10% and 90% points. Its count includes its share of the bonds, so a formally empty shell has one too.", "Energies are from the Fermi level, and states are counted down to −12 eV. A shell may have gaps between its marks, so its centre is a mean and needn't be a level. Weight in a distant band can pull a mark far out, and the centre too.", "Densities of states are of both spins, and are converged to about 5%, except beside narrow peaks and in dips. Those at the Fermi level are averaged over about 0.1 eV, so beside a steep edge they take in its tail.", "The rest of the states lies in shells that aren't named, such as most elements' outer s, or in no orbital, as between the atoms. Most metals' empty p shells aren't projected on, so their neighbours' counts and shares take in part of that weight.", "These states are calculated without spin–orbit coupling, which would split Au 5d.", "The remaining notes are on the crystal's structure and ground state.", "r²SCAN can give a metal moments that are too large, or that the real one lacks, and can choose the wrong order."], "values": {"filled_shells": {"Mn 3d": {"electrons_per_atom": 5.5, "centre_eV": -3.01, "lower_mark_eV": -5.1, "upper_mark_eV": -1.2}, "Rh 4d": {"electrons_per_atom": 8.6, "centre_eV": -1.66, "lower_mark_eV": -4.8, "upper_mark_eV": -0.4}, "Au 5d": {"electrons_per_atom": 9.7, "centre_eV": -4.63, "lower_mark_eV": -6.2, "upper_mark_eV": -2.2}}, "states_at_the_fermi_level_per_eV_per_atom": 0.58, "mean_states_per_eV_per_atom_in_ranges_from_the_fermi_level": {"−1.5 to 0 eV": 1.27, "−0.3 to 0 eV": 0.7, "0 to 0.3 eV": 0.47, "0 to 1.5 eV": 0.34}, "shares_at_the_fermi_level_percent": {"Rh 4d": 47, "Au 5d": 13, "Mn 3d": 12, "the rest": 28}, "states_at_the_fermi_level_per_eV_per_atom_of_its_element": {"Mn 3d": 0.28, "Rh 4d": 1.09, "Au 5d": 0.15}}, "structure": {"cell": {"a": 3.993, "c": 7.928}, "sites": [["Mn", "2a", 0, 0, 0], ["Rh", "2c", 0, 0.5, 0.25], ["Au", "2b", 0, 0, 0.5], ["Au", "2d", 0, 0.5, 0.75]], "relaxed_in": "r²SCAN", "starting_structure": "a calculated one from the Alexandria database"}, "ground_state": {"method": "r²SCAN", "program": "our DFT code", "energy_above_hull_meV_per_atom": 43, "magnetic_order": "antiferromagnetic"}, "notes_on_the_results": {"notes": ["Within 1.5 eV of the Fermi level the density of states, per eV and atom and averaged over about 0.1 eV, is highest (1.61) at −1.15 eV. It stays above half of that from −1.58 to −0.23 eV, which reaches beyond those 1.5 eV. Within 1.5 eV of the Fermi level it is lowest (0.16) at +0.55 eV."]}, "run_times": {"this_property": ["Our DFT code, r²SCAN single point with density of states (8 atoms, 405 k-points, 2,601-point k-mesh for the density of states, spin-polarised): 42 s on 16 vCPUs (Intel Xeon)."]}}